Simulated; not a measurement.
{"formula": "Ti2Au3Zn", "space_group": "P-3m1", "property": "Mössbauer parameters", "of": {"nucleus": "197Au"}, "method": {"name": "r²SCAN", "program": "dft", "known_error": "Those of linear gold(I) were 11 to 38% too small, and those of square-planar gold(III) up to 1.9 mm/s off, most of all where the measured one is near zero. These runs use the DFT code's usual PAW data, as the ground state did."}, "notes": ["The hyperfine field rests on the calculated magnetic order, leaves out its orbital and dipolar parts, which can be as large, and isn't given as a value. It has hardly been tested at this nucleus, and may be several times off.", "Spin–orbit coupling is left out, which can move the gradients at and beside Au. In our tests it moved some heavy elements' by next to nothing, and Bi's in Bi₂Se₃ by over half.", "The gradients are those of the magnetic state, whose order, uneven filling of the orbitals or slight distortion can give a site a gradient or an asymmetry that the structure's symmetry forbids.", "The line was fitted to shifts from −1.47 to +2.45 mm/s, so one outside that range may be further off.", "The remaining notes are on the crystal's structure and ground state.", "r²SCAN can give a metal moments that are too large, or that the real one lacks, and can choose the wrong order."], "caution": "The crystal's structure or ground state is in some doubt; see the notes after the results.", "values": {"sites": {"Au1": {"isomer_shift_mm_per_s": null, "quadrupole_splitting_mm_per_s": -0.8, "Vzz_1e21_V_per_m2": -7.57, "asymmetry": 0, "Vzz_axis": "along c (towards a neighbouring Ti)", "contact_hyperfine_field_T": null}, "Au2": {"isomer_shift_mm_per_s": null, "quadrupole_splitting_mm_per_s": 0.49, "Vzz_1e21_V_per_m2": 4.63, "asymmetry": 0, "Vzz_axis": "along c (along its bonds to Ti and Zn)", "contact_hyperfine_field_T": null}, "Au3": {"isomer_shift_mm_per_s": null, "quadrupole_splitting_mm_per_s": 0.28, "Vzz_1e21_V_per_m2": 2.68, "asymmetry": 0, "Vzz_axis": "along c (along its bonds to Ti and Zn)", "contact_hyperfine_field_T": null}}}, "structure": {"cell": {"a": 4.547, "c": 11.109}, "sites": [["Ti", "1a", 0, 0, 0], ["Ti", "1b", 0, 0, 0.5], ["Ti", "2d", "1/3", "2/3", 0.1447], ["Au", "2c", 0, 0, 0.2523], ["Au", "2d", "1/3", "2/3", 0.4017], ["Au", "2d", "1/3", "2/3", 0.8862], ["Zn", "2d", "1/3", "2/3", 0.6458]], "relaxed_in": "r²SCAN", "starting_structure": "a calculated one from the Alexandria database"}, "ground_state": {"method": "r²SCAN", "program": "dft", "energy_above_hull_meV_per_atom": 67, "magnetic_order": "ferromagnetic"}, "notes_on_the_results": {"notes": ["The parameters are for atoms at rest. Velocities are for the γ ray of 77.3 keV. The splitting has the sign of eQVzz, for the ground level's tabulated quadrupole moment Q of +547 mb (Stone, IAEA, INDC(NDS)-0833, 2021). A site's number counts its element's sites in the structure's order.", "At Au1 the isomer shift comes out as +3.19 mm/s.", "At Au1 the calculation gives a contact hyperfine field of −34.4 T, counted as positive along the crystal's net spin moment.", "At Au2 the isomer shift comes out as +3.81 mm/s.", "At Au2 the calculation gives a contact hyperfine field of +1.1 T, counted as positive along the crystal's net spin moment.", "At Au3 the isomer shift comes out as +5.79 mm/s.", "At Au3 the calculation gives a contact hyperfine field of −64.0 T, counted as positive along the crystal's net spin moment.", "By Löwdin's projections in the DFT code, Au1's d orbitals hold 9.64 electrons, and dxy + dx²−y² − (dxz + dyz)/2 − dz² is +0.05, with z along the axis of Vzz; Au2's d orbitals hold 9.68 electrons, and dxy + dx²−y² − (dxz + dyz)/2 − dz² is 0.00, with z along the axis of Vzz; Au3's d orbitals hold 9.58 electrons, and dxy + dx²−y² − (dxz + dyz)/2 − dz² is −0.05, with z along the axis of Vzz. These counts move charge from anions to cations, so they compare only between sites with like neighbours, and to about 0.03 electron. A positive imbalance makes Vzz more positive, but uneven p orbitals, which aren't counted, often outweigh it.", "The isomer shift is against a source in Pt, from the density at the nucleus by a straight line that is fitted to the measured shifts of 12 sites. It misses those by nearly a fifth of their range, so the shift isn't given as a value.", "The remaining notes are on the crystal's structure and ground state.", "The crystal's relaxation moved far from the starting structure."]}, "run_times": {"this_property": ["r²SCAN single point with electric field gradients (12 atoms, 1,125 k-points, spin-polarised): 76 s on 16 vCPUs (Intel Xeon).", "r²SCAN single point with electric field gradients on a coarser k-mesh as a check (12 atoms, 605 k-points, spin-polarised): 5.0 min on 4 vCPUs (Intel Xeon).", "r²SCAN single point (12 atoms, 576 k-points, spin-polarised): 62 s on 16 vCPUs (Intel Xeon).", "Together these used 57 vCPU-minutes."]}}